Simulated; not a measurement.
{"formula": "V2Fe3Ge2", "space_group": "R3m", "property": "relaxed structure and formation energy", "method": {"name": "r²SCAN", "program": "dft", "known_error": "On alloys and other crystals with few anions or none in our tests, it missed measured formation enthalpies by 0.05 eV per atom and volumes by 1.5% on average."}, "notes": ["A learned potential took the relaxation's first steps, and DFT finished it. No distortion of lower symmetry was looked for, except any that an order of spins or orbitals brings, so the crystal may be unstable against one.", "The hull is built from a list of measured and predicted phases of these elements, in the same method. Most of those were relaxed by a learned potential and then loosely by DFT, which in a few left the potential's cell as it was.", "In our tests the cohesive energies of 22 transition metals missed by 0.4 eV per atom on average, and a compound carries its elements' errors in proportion.", "A label such as V1 counts that element's sites, in the structure's order.", "The formation energy is relative to bcc V, ferromagnetic bcc Fe and diamond Ge.", "Our list of phases has no other structure of this formula, so none was compared.", "r²SCAN puts the magnetic metals Cr, Fe and Co too low in energy beside many of their compounds, so one that has been made can seem unstable, most of all where that element is among its competing phases. In our tests, the formation energies of CoSb, Co₂P, Zr₂Co, HfCo₂, FeGe, FeSi and Cr₃Si lay about 0.1 to 0.2 eV per atom above measured ones, but those of Pt's alloys with Cr or Fe (CrPt₃, FePt, FePt₃ and Fe₃Pt) lay about as far below.", "In an intermetallic compound, boride, carbide or silicide of a transition metal, the gap in r²SCAN can be too wide as well as too narrow."], "caution": "Some of these results are doubtful; see the notes after them.", "structure": {"cell": {"a": 3.95, "c": 19.143}, "sites": [["V", "3a", 0, 0, 0], ["V", "3a", 0, 0, 0.4904], ["Fe", "3a", 0, 0, 0.1227], ["Fe", "3a", 0, 0, 0.6177], ["Fe", "3a", 0, 0, 0.8707], ["Ge", "3a", 0, 0, 0.2522], ["Ge", "3a", 0, 0, 0.7414]], "relaxed_in": "r²SCAN", "before_relaxation": {"source": "a calculated one from the Open Quantum Materials Database", "space_group": "R3m", "cell": {"a": 3.979, "c": 19.237}, "sites": [["V", "3a", 0, 0, 0], ["V", "3a", 0, 0, 0.4895], ["Fe", "3a", 0, 0, 0.1217], ["Fe", "3a", 0, 0, 0.617], ["Fe", "3a", 0, 0, 0.8699], ["Ge", "3a", 0, 0, 0.2524], ["Ge", "3a", 0, 0, 0.7405]]}}, "values": {"formation_energy_eV_per_atom": -0.144, "energy_above_hull_meV_per_atom": 86, "cohesive_energy_eV_per_atom": 4.59, "band_gap_eV": 0.46, "gap_is_direct": false, "least_direct_gap_eV": 0.85, "density_g_per_cm3": 7.99, "volume_Å3_per_atom": 12.32, "magnetic_order": "none", "dimensions_of_bonding": 3, "is_polar": true, "nearest_neighbours_Å": {"V–Fe": 2.35, "Fe–Ge": 2.36}, "neighbours": {"V1": "5 Fe (1 at 2.35, 3 at 2.47 and 1 at 2.48 Å) and 6 Ge (3 at 2.69 and 3 at 2.76 Å)", "V2": "7 Fe (3 at 2.37, 1 at 2.44 and 3 at 2.45 Å) and 6 Ge (3 at 2.77 and 3 at 2.92 Å)", "Fe1": "4 V (1 at 2.35 and 3 at 2.37 Å), 4 Ge (3 at 2.46 and 1 at 2.48 Å) and 3 Fe at 2.76 Å", "Fe2": "4 Ge (3 at 2.36 and 1 at 2.37 Å), 4 V (1 at 2.44 and 3 at 2.47 Å) and 3 Fe at 2.75 Å", "Fe3": "4 V (3 at 2.45 and 1 at 2.48 Å), 4 Ge (3 at 2.46 and 1 at 2.47 Å) and 6 Fe (3 at 2.75 and 3 at 2.76 Å)", "Ge1": "7 Fe (3 at 2.36, 3 at 2.46 and 1 at 2.48 Å) and 6 V (3 at 2.76 and 3 at 2.92 Å)", "Ge2": "5 Fe (1 at 2.37, 3 at 2.46 and 1 at 2.47 Å) and 6 V (3 at 2.69 and 3 at 2.77 Å)"}, "shortest_distances_of_other_pairs_Å": {"Ge–Ge": 3.76, "V–V": 3.77}, "lowest_mixture_of_other_formulas": [{"formula": "V5Ge3", "space_group": "I4/mcm", "share_of_atoms": 0.457, "formation_energy_eV_per_atom": -0.422, "structure_is_from": "the Materials Project"}, {"formula": "Fe3Ge", "space_group": "Pm-3m", "share_of_atoms": 0.4, "formation_energy_eV_per_atom": -0.075, "structure_is_from": "the Materials Project"}, {"formula": "Fe9Ge", "space_group": "C2/m", "share_of_atoms": 0.143, "formation_energy_eV_per_atom": -0.05, "structure_is_by_analogy": true}], "energy_above_that_mixture_meV_per_atom": 86}, "notes_on_the_results": {"notes": ["With a gap as narrow as this crystal's, r²SCAN can put the wrong valley lowest, as it does in Ge.", "The relaxed crystal is itself among the listed phases, one from OQMD.", "This is the lowest state found from six collinear starts. With the two compared states relaxed and with the full k-points, the best magnetic state is antiferromagnetic, with moments of up to 2.6 μB, and lies 65 meV per V or Fe atom higher.", "The band gap is indirect, from a point near k = (0, 0.02, 0.05) to the zone-boundary point k = (0, 0.5, 1). The least direct gap lies at the zone-boundary point k = (0, 0.5, 1). Here k is in the reciprocal axes of the conventional cell."]}, "run_times": {"relaxation_and_ground_state": ["The learned potential PET-OMat, first guess at the structure, which DFT may not use (7 atoms): 8 s on 4 vCPUs (AMD EPYC).", "r²SCAN single point, 9 runs (7 atoms): from 5 s (242 k-points, light settings) to 50 s (512 k-points, spin-polarised, light settings) on 4 vCPUs, summing to 4.5 min.", "r²SCAN single point, 2 runs (14 atoms, spin-polarised): 12 s (256 k-points, light settings) and 31 s (675 k-points) on 16 vCPUs (AMD EPYC).", "r²SCAN relaxation, 5 runs (spin-polarised): from 1.8 min (14 atoms, 256 k-points, 9 steps) to 7.9 min (7 atoms, 500 k-points, 12 steps) on 16 vCPUs (AMD EPYC), summing to 24 min.", "r²SCAN relaxation, with its SCF unconverged (7 atoms, 500 k-points, spin-polarised): 97 s on 16 vCPUs (AMD EPYC).", "r²SCAN single point with band energies, 2 runs (7 atoms, 256 k-points): 8 s (bands at 8 k-points) and 15 s (bands at 154 k-points) on 4 vCPUs (AMD EPYC).", "Together these used 7.3 vCPU-hours."]}}